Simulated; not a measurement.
{"formula": "Tl2RuCl6", "space_group": "I4/mmm", "property": "relaxed structure and formation energy", "method": {"name": "r²SCAN+rVV10", "program": "our DFT code"}, "notes": ["A learned potential took the relaxation's first steps, and DFT finished it. No distortion of lower symmetry was looked for, except any that an order of spins or orbitals brings, so the crystal may be unstable against one.", "The values with spin–orbit coupling rest on a further run, with no atom moved and the spins started along c. All the others leave it out. In our tests on six compounds, our DFT code and VASP differed by 0.01 eV per atom on average in the coupling's effect on the formation energy.", "The hull is built from a list of measured and predicted phases of these elements, in the same method. Most of those were relaxed by a learned potential and then loosely by DFT, which in a few left the potential's cell as it was.", "In our tests the cohesive energies of 22 transition metals missed by 0.4 eV per atom on average, and a compound carries its elements' errors in proportion.", "Without spin–orbit coupling, which lowers free atoms of Tl, Pb, Bi and Po, the cohesive energy is too high.", "A label such as Cl1 counts that element's sites, in the structure's order.", "The formation energy is relative to hcp Tl, hcp Ru and Cl₂ molecules.", "Its gap is called direct or indirect in the zone of the magnetic cell, which is twice as large as the crystal's primitive cell and folds its bands.", "Without a U, the gap in r²SCAN+rVV10 of a compound with moments on an open d shell can be several times too narrow.", "The magnetic orders were compared without spin–orbit coupling, which is strong on Ru, and can change which is lowest.", "r²SCAN+rVV10 can choose the wrong magnetic order, or give one to a crystal that really has none."], "caution": "Some of these results are doubtful; see the notes after them.", "values": {"formation_energy_eV_per_atom": -1.069, "energy_above_hull_meV_per_atom": 0, "cohesive_energy_eV_per_atom": 3.21, "band_gap_eV": 0.3, "gap_is_direct": false, "least_direct_gap_eV": 0.42, "density_g_per_cm3": 5.31, "volume_Å3_per_atom": 25.09, "magnetic_order": "antiferromagnetic", "kind_of_order_is_decided_in_this_method": true, "net_moment_μB_per_formula_unit": 0.0, "formation_energy_with_spin_orbit_eV_per_atom": -1.026, "band_gap_with_spin_orbit_eV": 0.27, "dimensions_of_bonding": 3, "is_polar": false, "nearest_neighbours_Å": {"Ru–Cl": 2.3, "Tl–Cl": 3.39}, "neighbours": {"Tl": "12 Cl (8 at 3.39 and 4 at 3.49 Å) [TlCl₁₂ cuboctahedron]", "Ru": "6 Cl (2 at 2.30 and 4 at 2.35 Å) [RuCl₆ octahedron]", "Cl1": "1 Ru at 2.30 Å and 4 Tl at 3.49 Å", "Cl2": "1 Ru at 2.35 Å and 4 Tl at 3.39 Å"}, "lowest_mixture_of_other_formulas": [{"formula": "Tl3Ru2Cl9", "space_group": "P6_3/mmc", "share_of_atoms": 0.778, "formation_energy_eV_per_atom": -1.045, "structure_is_by_analogy": true}, {"formula": "TlCl3", "space_group": "C2/m", "share_of_atoms": 0.222, "formation_energy_eV_per_atom": -0.939, "structure_is_from": "the Materials Project"}], "energy_above_that_mixture_meV_per_atom": -48}, "structure": {"cell": {"a": 6.977, "c": 9.277}, "sites": [["Tl", "4d", 0, 0.5, 0.25], ["Ru", "2a", 0, 0, 0], ["Cl", "4e", 0, 0, 0.2476], ["Cl", "8h", 0.2378, 0.2378, 0]], "relaxed_in": "r²SCAN+rVV10", "before_relaxation": {"source": "a calculated one, made by putting other elements into a structure from the Materials Project or the Crystallography Open Database and relaxing it with the learned potential PET-OMat", "space_group": "Fm-3m", "cell": {"a": 9.986}, "sites": [["Tl", "8c", 0.25, 0.25, 0.25], ["Ru", "4a", 0, 0, 0], ["Cl", "24e", 0.2342, 0, 0]]}}, "notes_on_the_results": {"notes": ["The crystal's relaxation began in space group Fm-3m with 9 atoms in the primitive cell, and didn't keep that symmetry.", "Through its 12 Cl, Tl shares faces with 6 Tl and 4 Ru, and corners with 12 Tl. Through its 6 Cl, Ru shares faces with 8 Tl.", "Another structure of this formula, one from Alexandria in space group Fm-3m, is level with the crystal, and has nearly the same volume.", "Against the structure on which the magnetic orders were first compared, the lowest one's relaxation strains the crystal by up to 3.7% and shifts atoms by up to 0.06 Å.", "Spin–orbit coupling changes the gap by at most a third, and on average narrows the direct gaps by under a third of the least one, so the bands are taken not to be inverted by it."], "on_the_method": {"known_error": "On compounds with a large volume per atom in our tests, it missed measured formation enthalpies by 0.06 eV per atom and volumes by 1.7% on average. Its competing phases and elements may have used any of our builds. Put on one zero, their energies agreed within 0.13 meV per atom in nine of ten, but about one magnetic run in fifty ended in another state."}}, "run_times": {"relaxation_and_ground_state": ["Our DFT code, r²SCAN+rVV10 single point, 10 runs (9 atoms): from 5 s (5×5×5 k-mesh, light settings) to 9 s (4×4×4 k-mesh, spin-polarised, light settings) on 4 vCPUs (AMD EPYC), summing to 66 s.", "Our DFT code, r²SCAN+rVV10 single point, 3 runs (18 atoms, spin-polarised, light settings): from 7 s to 9 s (both of those: 54 k-points) on 16 vCPUs, summing to 24 s.", "Our DFT code, r²SCAN+rVV10 relaxation, 7 runs (spin-polarised): from 7 s (9 atoms, 432 k-points, 2 steps) to 27 s (18 atoms, 192 k-points, 5 steps) on 16 vCPUs, summing to 96 s.", "Our DFT code, r²SCAN+rVV10 single point with band energies, 3 runs (18 atoms, spin-polarised): from 9 s (36 k-points, bands at 10 k-points) to 15 s (96 k-points, bands at 40 k-points) on 16 vCPUs (AMD EPYC), summing to 35 s.", "Our DFT code, r²SCAN+rVV10+SOC single point with band energies, 2 runs (18 atoms, 36 k-points): 17 s (with a search for the band edges over many further k-points) and 27 s (bands at 10 k-points) on 16 vCPUs.", "Together these used 57 vCPU-minutes."]}}